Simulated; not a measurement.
{"material": "amorphous Si₇₇Al₁₂P₁₁ oxide", "family": "silicate glasses and oxynitrides", "design": {"base": "Si", "second": "Al", "second_percent": 12, "third": "P", "third_percent": 11, "fourth": null, "fourth_percent": 0, "nitrogen": 0}, "nominal_atomic_percent": {"Al": 4.01, "O": 66.61, "P": 3.67, "Si": 25.71}, "method": "The learned potential PET-MAD-S 1.6 cooled 6 melts of about 102 atoms (starting temperature 4100 to 4500 K) at 90 to 99 K/ps, with its pressure corrected to DFT's, to 45% of their starting temperature, and then to 300 K in a few ps. r²SCAN+rVV10 then relaxed each glass's atoms and volume at 0 K. Springs kept the hot anions from pairing. So fast a quench leaves more disorder than a real glass has, and the composition may really crystallise or unmix. VASP then calculated the cells in r²SCAN+rVV10 at one k-point, without spin. A cell counts as relaxed if no force is over 0.15 eV/Å. A learned potential proposes how the ions follow a strain or a field, and directions in which it slides are pinned. That can leave one cell's modulus a fifth too high. The moduli are Voigt's averages, an upper bound. Neighbours are counted within 1.32 times the cation's usual distance to its three nearest anions, and their means are over the cations. The mean bond length averages each kind of bond's median. The formation energy is from the elements' crystals and molecules, whose runs had their own cutoff and k-meshes, with no correction. The electrons' responses are plain r²SCAN's. The spectrum is of independent electrons on a finer mesh, with the empty bands raised by HSE06's shift. Tauc's line is fitted where α is 30,000 to 200,000 per cm, and no gap is given where it ends well below the cells' lowest transitions. The index is at 633 nm, from ε∞ in a finite field, with that spectrum's dispersion.", "check_against_measurements": {"summary": "Against measurements on dense films and bulk glasses of oxides and oxynitrides, this method's mean error, and its root-mean-square error in a change, were: density 1% low and 5% (45 cases); Young's modulus 18% low and 21% (29 cases); index 1% high and 3% (34 cases); dielectric constant κ 3% low and 37% (76 cases); Tauc gap 13% low and 23% (31 cases, and 1 with no value). Over amorphous materials of all sorts, they were 1% high and 2% for 50 bond lengths, and 1% high and 13% for 53 coordination numbers. No formation energy or thermal conductivity was compared.", "properties": {"density": {"bar": "met", "least_change_taken_as_resolved": "12%"}, "Young's modulus": {"bar": "missed, with an error in a change of 21% (23% among films), against a bar of 11% and 64% for predicting no change", "least_change_taken_as_resolved": "26%"}, "refractive index": {"bar": "missed, with an error in a change of 4.1% among films, against a bar of 3.5% and 19% for predicting no change", "least_change_taken_as_resolved": "7%"}, "dielectric constant κ": {"bar": "missed, with an error in a change of 37% (45% among films), against a bar of 15% and 90% for predicting no change", "least_change_taken_as_resolved": "57%"}, "Tauc gap": {"bar": "missed, with an error in a change of 23%, against a bar of 9% and 39% for predicting no change", "least_change_taken_as_resolved": "26%"}, "mean bond length": {"bar": "missed, with an error in a change of 2.7% among films, against a bar of 2% and 22% for predicting no change", "least_change_taken_as_resolved": "4%"}, "mean coordination number": {"bar": "missed, with an error in a change of 13% (15% among films), against a bar of 10% and 69% for predicting no change", "least_change_taken_as_resolved": "17%"}}}, "density_g_per_cm3": {"mean": 2.255, "standard_error": 0.036, "cells": 6}, "youngs_modulus_gpa": {"mean": 68.676, "standard_error": 2.274, "cells": 6}, "refractive_index": {"mean": 1.464, "standard_error": 0.007, "cells": 4}, "static_dielectric_constant": {"mean": 3.93, "standard_error": 0.077, "cells": 4}, "tauc_gap_ev": {"mean": 7.446, "standard_error": 0.014, "cells": 4}, "mean_coordination": {"mean": 4.005, "standard_error": 0.009, "cells": 6}, "mean_bond_length_angstrom": {"mean": 1.624, "standard_error": 0.002, "cells": 6}, "formation_energy_ev_per_atom": {"mean": -2.908, "standard_error": 0.009, "cells": 6}, "reuss_lower_bound_on_youngs_modulus_gpa": 60.381, "neighbours": {"Al": {"O": {"number": 3.96, "median_distance_angstrom": 1.742}}, "O": {"Al": {"number": 0.243, "median_distance_angstrom": 1.742}, "P": {"number": 0.226, "median_distance_angstrom": 1.533}, "Si": {"number": 1.538, "median_distance_angstrom": 1.619}}, "P": {"O": {"number": 4.0, "median_distance_angstrom": 1.533}}, "Si": {"O": {"number": 4.013, "median_distance_angstrom": 1.619}}}, "spectrum": {"note": "Near and below the gap it includes the defect states that so fast a quench leaves.", "photon_energy_ev": [6.4, 6.9, 7.4, 7.9, 8.4, 8.9, 9.4, 9.9, 10.4], "epsilon_2": [0.003, 0.008, 0.025, 0.065, 0.144, 0.274, 0.448, 0.713, 1.039]}, "notes_on_the_results": {"remarks": ["HSE06's highest filled and lowest empty levels at Γ, which may be a defect's, lie 6.67, 6.12, 5.93, 5.50 eV apart in the cells. It puts the six levels on each side of the gap 1.13 eV further apart, on average, than r²SCAN does.", "Tauc's line is fitted to the cells' mean r²SCAN spectrum of independent electrons, raised by that much, where α is 30,000 to 200,000 cm⁻¹. α first reaches 10,000 cm⁻¹ at 7.65 eV and 100,000 cm⁻¹ at 9.20 eV.", "The cells' own indices are 1.481, 1.449, 1.461, 1.465, and those cells' mean density is 2.229 g/cm³."]}, "run_times": ["melt and quench on the learned potential PET-MAD-S 1.6 (with VASP's single points, to correct its pressure), 6 runs (101 to 102 atoms): 5,398 to 9,985 s each on 4 vCPUs (AMD EPYC).", "r²SCAN+rVV10 relaxation in VASP, 6 runs (101 to 102 atoms): 239 to 852 s each on 16 vCPUs (AMD EPYC, Intel Xeon).", "r²SCAN response to a field in VASP, 4 runs (101 to 102 atoms): 1,468 to 3,142 s each on 16 vCPUs (AMD EPYC).", "r²SCAN response to a field in VASP (again, by damped steps, as the Born charges had missed their sum rule), 2 runs (101 to 102 atoms): 2,243 to 3,324 s each on 16 vCPUs (AMD EPYC).", "r²SCAN+rVV10 force constants in VASP, 4 runs (101 to 102 atoms): 513 to 1,004 s each on 16 vCPUs (AMD EPYC).", "r²SCAN+rVV10 elastic constants in VASP, 6 runs (101 to 102 atoms): 736 to 1,193 s each on 16 vCPUs (AMD EPYC, Intel Xeon).", "HSE06 levels in VASP, 4 runs (101 to 102 atoms): 145 to 291 s each on 16 vCPUs (AMD EPYC).", "r²SCAN optical spectrum in VASP, 4 runs (101 to 102 atoms): 427 to 1,644 s each on 16 vCPUs (AMD EPYC, Intel Xeon)."]}